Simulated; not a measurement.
{"formula": "Sc3MgRu2", "space_group": "P4/mmm", "property": "surface energy and work function", "of": {"face": "(1 0 1)", "termination": "Ru, with Sc at 0.19 Å beneath it as cut"}, "method": {"name": "r²SCAN on a slab", "program": "dft", "known_error": "In our r²SCAN tests, work functions were 0.2 eV too low on average and up to 0.7 (37 faces of 16 crystals), and five elements' mean surface energies within 21% of measurement; compounds' are untested."}, "notes": ["The surface stress is rough: in our test on one face of a metal, it went from 0.8 to 1.9 N/m with the mesh and the thickness.", "The cut breaks 21.9 Sc–Ru (2.70 to 2.82 Å), 11.0 Sc–Mg (3.26 Å), 8.2 Sc–Sc (3.24 Å) and 2.7 Mg–Mg (3.24 Å) bonds per nm², for the two new faces together.", "The slab is bare and stoichiometric. A learned potential (PET-OMat) chose its cut and starting positions, from which r²SCAN relaxed it. A reconstruction may have been missed, and no other thickness was tried."], "values": {"surface_energy_J_per_m2": 1.78, "work_function_eV": 3.4, "tensile_surface_stress_averaged_over_directions_N_per_m": 1.0, "outer_atoms_move_out_from_slab_middle_A": {"Ru": -0.42}}, "structure": {"cell": {"a": 3.243, "c": 10.778}, "sites": [["Sc", "1a", 0, 0, 0], ["Sc", "2g", 0, 0, 0.2852], ["Mg", "1d", 0.5, 0.5, 0.5], ["Ru", "2h", 0.5, 0.5, 0.1528]], "relaxed_in": "r²SCAN", "starting_structure": "a calculated one from the Materials Project", "slab": {"atoms": 30, "thickness_A": 15.5, "surface_cell": {"a": 3.24, "b": 11.26, "gamma": 90.0}}}, "ground_state": {"method": "r²SCAN", "program": "dft", "energy_above_hull_meV_per_atom": 0, "magnetic_order": "none"}, "run_times": {"this_property": ["The learned potential PET-OMat, first guess at the structure, which DFT may not use (6 atoms): 10 s on 4 vCPUs (AMD EPYC).", "The learned potential PET-OMat, screening and relaxations of candidate slabs, 3 runs (at most 112 atoms): from 75 s (1 face) to 4.0 min (14 faces) on 16 vCPUs, summing to 6.6 min.", "r²SCAN relaxation in a fixed cell, 5 runs (cell with vacuum): from 7 s (6 atoms, 144 k-points, 5 steps) to 11 min (60 atoms, 24 k-points, 15 steps) on 16 vCPUs (AMD EPYC), summing to 17 min.", "r²SCAN single point, 4 runs (6 atoms): from 11 s (2,023 k-points) to 38 s (1,785 k-points) on 4 vCPUs, summing to 93 s.", "r²SCAN single point, 5 runs: from 16 s (12 atoms, 1,020 k-points) to 2.9 min (60 atoms, 51 k-points, cell with vacuum) on 16 vCPUs (AMD EPYC), summing to 7.1 min.", "Together these used 8.4 vCPU-hours.", "These runs were for 5 cuts of its faces together."]}}